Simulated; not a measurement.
{"formula": "ZrSe3", "space_group": "P2_1/m", "property": "relaxed structure and ground state", "method": {"name": "r²SCAN0", "program": "dft", "in_general": "The crystal is relaxed with density functional theory in a plane-wave PAW code, using r²SCAN0, a hybrid of r²SCAN with a quarter of exact exchange, with spin. DFT starts from a learned potential's guess (PET-MAD or PET-OMat) where that lies near the starting structure, and from the starting structure too where the guess goes far. A few collinear magnetic orders are tried wherever a moment survives, and the relaxation keeps the starting symmetry unless such an order lowers it. All this is at 0 K, for perfectly ordered crystals, without zero-point energy, spin–orbit coupling, a Hubbard U or long-range dispersion forces. Here r²SCAN relaxes each crystal first and searches its magnetic orders. r²SCAN0 then relaxes it again on a coarser k-mesh, and its energy is corrected to the usual mesh by the change that r²SCAN shows between the two. In HSE06, where we tested it, that leaves an error of about 2 meV per atom in an insulator, and up to 20 in a metal. Where both functionals give a crystal no moments and a gap of over 0.15 eV, and r²SCAN shows that the coarser mesh displaces its structure, that is corrected in the same way.", "caveats": ["Here k is in the reciprocal axes of the conventional cell. r²SCAN0 is meant for wide gaps. In our tests, those that it put under 5 eV were 0.8 eV too wide on average."]}, "structure": {"cell": {"a": 5.483, "b": 3.765, "c": 9.731, "beta": 97.71}, "sites": [["Zr", "2e", 0.2141, 0.25, 0.3484], ["Se", "2e", 0.0384, 0.25, 0.8194], ["Se", "2e", 0.6164, 0.25, 0.8212], ["Se", "2e", 0.7374, 0.25, 0.4476]], "relaxed_in": "r²SCAN0", "starting_structure": "a measured one from the Crystallography Open Database", "before_relaxation": {"space_group": "P2_1/m", "cell": {"a": 5.41, "b": 3.77, "c": 9.45, "beta": 97.5}, "sites": [["Zr", "2e", 0.215, 0.25, 0.343], ["Se", "2e", 0.045, 0.25, 0.825], ["Se", "2e", 0.612, 0.25, 0.831], ["Se", "2e", 0.736, 0.25, 0.447]]}}, "values": {"volume_Å3_per_atom": 24.89, "density_g_per_cm3": 5.47, "formation_energy_eV_per_atom": -1.332, "band_gap_eV": 2.2, "least_direct_gap_eV": 2.29, "magnetic_order": "none"}, "measured": ["Measured at an unlisted temperature: a = 5.410 Å, b = 3.770 Å, c = 9.450 Å and β = 97.50° (Naturwissenschaften 45, 416, 1958; COD 1538873). The relaxed volume is 4.2% larger. In the measured cell, the relaxed fractional coordinates put every atom within 0.10 Å of its measured place."], "notes_on_the_results": {"notes": ["Relaxed ZrSe₃: space group P2_1/m, 8 atoms in the primitive cell, 24.89 Å³ per atom, 5.47 g/cm³", "Neighbours: Zr has 8 Se at 2.72 to 2.91 Å. Se1 has 1 Se at 2.32 Å and 2 Zr at 2.74 Å. Se2 has 1 Se at 2.32 Å and 2 Zr at 2.75 Å. Se3 has 4 Zr (2 at 2.72, 1 at 2.90 and 1 at 2.91 Å). The shortest Zr–Zr distance is 3.77 Å.", "The strongest bonds, judged by their lengths, form layers, and the shortest contact between those is Se–Se at 4.06 Å.", "Formation energy: −1.332 eV per atom, from ω-Zr (space group P6/mmm; r²SCAN0 puts this form 18 meV per atom lower than hcp Zr) and trigonal Se (space group P3_121).", "Magnetism: no moments.", "r²SCAN had relaxed the crystal to 25.03 Å³ per atom.", "Band gap (r²SCAN0): 2.20 eV, indirect, from Γ to the zone-boundary point k = (0.5, 0, 0). The least direct gap is 2.29 eV, at the zone-boundary point k = (0, 0, 0.5). On this structure r²SCAN's gap is 0.93 eV, and its least direct gap is 1.01 eV. Here k is in the reciprocal axes of the conventional cell. r²SCAN0 is meant for wide gaps. In our tests, those that it put under 5 eV were 0.8 eV too wide on average."]}, "run_times": {"this_calculation": ["r²SCAN single point, 4 runs (8 atoms): from 8 s (48 k-points, spin-polarised) to 31 s (256 k-points) on 4 vCPUs, summing to 69 s.", "r²SCAN relaxation, 2 runs (8 atoms): 7 s (96 k-points, 7 steps) and 10 s (210 k-points, 4 steps) on 16 vCPUs.", "r²SCAN0 relaxation (8 atoms, 40 k-points, 6 steps): 86 s on 16 vCPUs (Intel Xeon).", "r²SCAN single point with band energies (8 atoms, 120 k-points, bands at 205 k-points): 11 s on 16 vCPUs (AMD EPYC).", "r²SCAN single point with band energies, 2 runs (8 atoms, 120 k-points): 12 s (bands at 67 k-points) and 37 s (bands at 10 k-points) on 4 vCPUs (Intel Xeon).", "r²SCAN0 single point (8 atoms, 80 k-points): 16 s on 16 vCPUs (AMD EPYC).", "r²SCAN0 single point with band energies (8 atoms, 80 k-points, bands at 5 k-points): 42 s on 16 vCPUs (Intel Xeon).", "Together these used 54 vCPU-minutes."]}}